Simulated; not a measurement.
{"formula": "Sr3In2Bi4", "space_group": "Pnnm", "property": "relaxed structure and formation energy", "method": {"name": "r²SCAN+rVV10", "program": "dft"}, "notes": ["A learned potential took the relaxation's first steps, and DFT finished it. No distortion of lower symmetry was looked for, except any that an order of spins or orbitals brings, so the crystal may be unstable against one.", "The hull is built from a list of measured and predicted phases of these elements, in the same method. Most of those were relaxed by a learned potential and then loosely by DFT, which in a few left the potential's cell as it was.", "Without spin–orbit coupling, which lowers free atoms of Tl, Pb, Bi and Po, the cohesive energy is too high.", "A label such as Sr1 counts that element's sites, in the structure's order.", "The formation energy is relative to fcc Sr (ferromagnetic in r²SCAN+rVV10, unlike the real metal; the moments lower that metal by about 8 meV per Sr atom), fcc In and rhombohedral Bi.", "Our list of phases has no other structure of this formula, so none was compared."], "caution": "Some of these results are doubtful; see the notes after them.", "structure": {"cell": {"a": 7.298, "b": 17.905, "c": 4.901}, "sites": [["Sr", "2a", 0, 0, 0], ["Sr", "4g", 0.3019, 0.1965, 0], ["In", "4g", 0.1463, 0.4119, 0], ["Bi", "4g", 0.2168, 0.829, 0], ["Bi", "4g", 0.252, 0.5716, 0]], "relaxed_in": "r²SCAN+rVV10", "before_relaxation": {"source": "a calculated one from the Alexandria database", "space_group": "Pnnm", "cell": {"a": 7.361, "b": 18.025, "c": 5.013}, "sites": [["Sr", "2a", 0, 0, 0], ["Sr", "4g", 0.3067, 0.197, 0], ["In", "4g", 0.1465, 0.4119, 0], ["Bi", "4g", 0.2131, 0.8289, 0], ["Bi", "4g", 0.257, 0.5735, 0]]}}, "values": {"formation_energy_eV_per_atom": -0.746, "energy_above_hull_meV_per_atom": 7, "cohesive_energy_eV_per_atom": 3.11, "band_gap_eV": 0.0, "states_at_fermi_level_per_eV_per_atom": 0.017, "unenhanced_sommerfeld_coefficient_mJ_per_K2_per_mol_of_atoms": 0.04, "density_g_per_cm3": 6.89, "volume_Å3_per_atom": 35.58, "magnetic_order": "none", "formation_energy_with_spin_orbit_eV_per_atom": -0.741, "band_gap_with_spin_orbit_eV": 0.0, "states_at_fermi_level_with_spin_orbit_per_eV_per_atom": 0.1, "dimensions_of_bonding": 3, "is_polar": false, "nearest_neighbours_Å": {"In–Bi": 2.92, "Sr–Bi": 3.31}, "neighbours": {"Sr1": "6 Bi (4 at 3.31 and 2 at 3.45 Å) and 4 In at 3.89 Å", "Sr2": "6 Bi at 3.34 to 3.81 Å and 3 In (2 at 4.01 and 1 at 4.02 Å)", "In": "4 Bi (1 at 2.92, 1 at 2.96 and 2 at 3.03 Å), 1 In at 3.81 Å and 5 Sr (2 at 3.89, 2 at 4.01 and 1 at 4.02 Å)", "Bi1": "2 In at 3.03 Å (108° apart) and 5 Sr at 3.41 to 3.81 Å", "Bi2": "2 In at 2.92 and 2.96 Å (81° apart) and 4 Sr (2 at 3.31 and 2 at 3.34 Å)"}, "lowest_mixture_of_other_formulas": [{"formula": "Sr5In2Bi6", "space_group": "Pbam", "share_of_atoms": 0.722, "formation_energy_eV_per_atom": -0.859, "structure_is_from": "the Materials Project"}, {"formula": "SrIn2Bi2", "space_group": "P6_3/mmc", "share_of_atoms": 0.278, "formation_energy_eV_per_atom": -0.474, "structure_is_by_analogy": true}], "energy_above_that_mixture_meV_per_atom": 7}, "notes_on_the_results": {"notes": ["The values with spin–orbit coupling rest on a further run, with no atom moved. All the others leave it out. The coupling's change in the states at the Fermi level is only rough, above all near a band's edge, since its tetrahedra aren't corrected for the bands' curvature. The states vary steeply with energy near the Fermi level, so their average can be far from the density at that level itself.", "The states at the Fermi level are averaged over about 0.1 eV. The mesh of k-points doesn't resolve so few, so they and the Sommerfeld coefficient are only rough.", "The relaxed crystal is itself among the listed phases, one built by analogy with a form of Sr₃In₂P₄.", "No moments survive from a start with parallel spins.", "It has no gap, as the valence and conduction bands overlap, by at least 0.03 eV.", "With spin–orbit coupling it has no gap, as the valence and conduction bands overlap by at least 0.25 eV. Without it there is none, as they overlap by at least 0.03 eV. The two overlaps come from different k-points, so a change in them needn't all be the coupling's.", "Its bands, in r²SCAN+rVV10, touch or overlap only slightly, and that functional can close a real gap."], "on_the_method": {"known_error": "On compounds with a large volume per atom in our tests, it missed measured formation enthalpies by 0.06 eV per atom and volumes by 1.7% on average. Its competing phases and elements may have used any of our builds. Put on one zero, their energies agreed within 0.13 meV per atom in nine of ten, but about one magnetic run in fifty ended in another state."}}, "run_times": {"relaxation_and_ground_state": ["The learned potential PET-MAD, first guess at the structure, which DFT may not use (18 atoms): 12 s on 4 vCPUs (AMD EPYC).", "r²SCAN+rVV10 single point, 2 runs (18 atoms): 11 s (48 k-points, light settings) and 22 s (18 k-points, spin-polarised) on 4 vCPUs (AMD EPYC).", "r²SCAN+rVV10 single point (18 atoms, 48 k-points, spin-polarised, light settings): 11 s on 16 vCPUs (Intel Xeon).", "r²SCAN+rVV10 relaxation, 2 runs (18 atoms): 19 s (140 k-points, 2 steps) and 42 s (72 k-points, 8 steps) on 16 vCPUs (AMD EPYC).", "r²SCAN+rVV10 single point with band energies, 3 runs (18 atoms, 80 k-points): from 19 s (bands at 20 k-points) to 44 s (bands at 102 k-points) on 16 vCPUs (AMD EPYC), summing to 84 s.", "r²SCAN+rVV10 single point with density of states (18 atoms, 30 k-points, 240-point k-mesh for the density of states): 36 s on 16 vCPUs (AMD EPYC).", "r²SCAN+rVV10+SOC single point with density of states (18 atoms, 30 k-points, 240-point k-mesh for the density of states): 68 s on 16 vCPUs (AMD EPYC).", "r²SCAN+rVV10+SOC single point with band energies (18 atoms, 30 k-points, bands at 16 k-points): 56 s on 16 vCPUs (Intel Xeon).", "Together these used 87 vCPU-minutes."]}}